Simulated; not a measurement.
{"conductor": "Al3Sc (L12)", "boundary": "Σ5 (210)[001] symmetric tilt boundary", "disorientation_deg": 36.9, "guest": "Zn in place of Al", "series": ["The resistance that guests add to the Σ5 (210)[001] symmetric tilt boundary of Al3Sc (L12)", "The resistance that Zn adds to conductors' grain boundaries"], "method": "Landauer transmission at zero bias between two semi-infinite perfect crystals, from plane-wave PAW DFT in our DFT code, in r²SCAN, PBEsol and LAK (the meta-GGA of Lebeda, Aschebrock and Kümmel), all on one structure. The junction's potential comes from a slab of 106 atoms, with about 15 Å or more of each crystal, k-points that span 38 Å or more, a Gaussian smearing of 0.1 eV and no search for lower electronic states. Each crystal's potential comes from a bulk run of its own. The plane waves fade out smoothly around 360 eV in r²SCAN, 300 eV in PBEsol and 570 eV in LAK. The conductance per area, G, is averaged over the electrons' energies at 300 K, with the atoms at rest, and is summed over 970 inequivalent k-points in r²SCAN, which the program refined. With G₁ and G₂ the perfect crystals' ballistic conductances, the specific resistance is 1/G − (1/G₁ + 1/G₂)/2, a formula that takes the arriving electrons' directions to be randomised. 1 fΩ m² is 10⁻¹⁵ Ω m². Those sizes and methods are of the cell with 2.68 guests per nm². The clean boundary has the same cutoffs, in its own repeat.", "structure_found_by": "The clean boundary is flat, ordered and at 0 K. 1,721 trials on interatomic potentials, ranked by the learned potential PET-MAD, proposed its forms, at the crystal's own composition. r²SCAN relaxed the best in a periodic bicrystal, whose boundaries are about 13 Å apart, and this is the lowest that ended soundly, or the simplest that ties with it. It was then set between two perfect crystals at r²SCAN's lattice, which were held at the offset of that bicrystal's grains, and r²SCAN relaxed the 20 Å between them again, in a slab with about 7 Å or more of each. At 0.89 guests per nm², a learned potential proposed the guest's sites, r²SCAN relaxed 6 of them, and the lowest sound one was taken. Each denser cell starts from that site in a smaller repeat, with no new search, so it needn't be the lowest form at its coverage, and whether it would form wasn't calculated. Every cell was relaxed as a bicrystal with guests at one of its two boundaries, whose grains could part and slide, and then between perfect crystals as the clean one was. The guests are an ordered array, and not a random one. The dilute guest had no moment over 0.1 μB, so no cell has spin.", "tests": "On 15 ordered grain boundaries in 11 conductors, 25 Å of each crystal in the slab changed the resistance by at most 0.5%. Relaxing a region about 10 Å thicker around each of those boundaries changed its resistance by at most 2%. As a second code, SIESTA with TBtrans repeated 200 of our smaller ordered boundaries in PBEsol, on the same structures and by the same formula. Of those, 95 had a guest, and 183 were drawn at random. It gave no result on 2 more. Our DFT code's whole resistance differed from SIESTA's by a median 1.3%, and by at most 20%. In seven null tests, in which the guest was the host's own atom in a shaken supercell, the resistance came within 1.5% of the clean boundary's, and our margin for a real change is twice that. Without the refined run, what the guests add in the main method moved by a median 0.2% of the clean boundary's resistance, and by at most 3%, in 51 cells of 19 cases. A null test at copper's coherent twin was then 3.6% off, so without that run the margin is 7% at a boundary that reflects under a tenth.", "lab_check": "We found no usable measurement of what a known amount of an impurity adds to a boundary's resistance. On elemental metals' clean boundaries this method missed its lab check, as in earlier studies, since real polycrystals resisted up to several times as much.", "the_dilute_site": {"about": "In r²SCAN, PBEsol and RPBE, on r²SCAN's structures, scaled to each method's lattice, at a fixed length and at 0 K. A negative energy favours the boundary over the guest's lowest such site in the bulk. In 20 tests, twice the area moved such an energy by about 0.04 eV on average (3 to 6% of the mean size), and by 0.2 eV at most. The lab check above isn't of these energies.", "sort": "in place of Al", "distance_from_the_boundary's_plane_A": 1.26, "segregation_energy_eV": {"r²SCAN": -0.31, "PBEsol": -0.28, "RPBE": -0.23}}, "by_coverage": [{"guests_per_nm2": 0.89, "guests'_spacing_along_their_rows_and_between_those_A": [9.1, 12.3], "doubts": ["Some of these results are doubtful; see the notes after them."], "results": {"r²SCAN": {"specific_resistance_fOhm_m2": 1.67, "conductance_per_fOhm_m2": 0.2936, "perfect_crystal's_ballistic_conductance_per_fOhm_m2": 0.576, "percent_of_channels_reflected": 49.0, "program's_estimate_of_the_k_sum's_error_in_the_conductance_percent": 0.8}, "PBEsol": {"specific_resistance_fOhm_m2": 1.6, "conductance_per_fOhm_m2": 0.3008, "perfect_crystal's_ballistic_conductance_per_fOhm_m2": 0.579, "percent_of_channels_reflected": 48.0, "program's_estimate_of_the_k_sum's_error_in_the_conductance_percent": 0.8}, "LAK": {"specific_resistance_fOhm_m2": 1.7, "conductance_per_fOhm_m2": 0.2902, "perfect_crystal's_ballistic_conductance_per_fOhm_m2": 0.574, "percent_of_channels_reflected": 49.5, "program's_estimate_of_the_k_sum's_error_in_the_conductance_percent": 0.9}}, "clean_boundary's_specific_resistance_fOhm_m2": {"r²SCAN": 1.54, "PBEsol": 1.48, "LAK": 1.56}, "added_resistance_fOhm_m2": {"r²SCAN": 0.13, "PBEsol": 0.12, "LAK": 0.14}, "added_as_percent_of_the_clean": {"r²SCAN": 9, "PBEsol": 8, "LAK": 9}, "agreement": "All 3 methods with a value have it raise the resistance, by 8% to 9%.", "in_r²SCAN": {"guest's_neighbours_within_1.25_times_its_shortest_bonds_A": {"Al": [2.5, 2.63, 2.67, 2.7, 2.7, 3.2], "Sc": [2.84, 2.84, 2.94, 2.94]}, "widening_over_the_clean_boundary_A": -0.04, "grains'_slide_from_the_start_A": 0.02, "largest_change_in_a_distance_under_3.5_A_from_the_start_A": 0.02, "guest's_Bader_charge_e": "left out, as the program doubted its basins"}, "notes_on_the_results": {"doubts": ["In r²SCAN and PBEsol and LAK this cell or the clean one lacks the second, refined self-consistent run, so their difference is less sure."]}}, {"guests_per_nm2": 2.68, "guests'_spacing_along_their_rows_and_between_those_A": [4.1, 9.1], "doubts": ["Some of these results are doubtful; see the notes after them."], "results": {"r²SCAN": {"specific_resistance_fOhm_m2": 1.87, "conductance_per_fOhm_m2": 0.2774, "perfect_crystal's_ballistic_conductance_per_fOhm_m2": 0.576, "percent_of_channels_reflected": 51.8, "program's_estimate_of_the_k_sum's_error_in_the_conductance_percent": 0.6}, "PBEsol": {"specific_resistance_fOhm_m2": 1.78, "conductance_per_fOhm_m2": 0.2847, "perfect_crystal's_ballistic_conductance_per_fOhm_m2": 0.579, "percent_of_channels_reflected": 50.8, "program's_estimate_of_the_k_sum's_error_in_the_conductance_percent": 0.6}, "LAK": {"specific_resistance_fOhm_m2": 1.91, "conductance_per_fOhm_m2": 0.2742, "perfect_crystal's_ballistic_conductance_per_fOhm_m2": 0.574, "percent_of_channels_reflected": 52.3, "program's_estimate_of_the_k_sum's_error_in_the_conductance_percent": 0.7}}, "clean_boundary's_specific_resistance_fOhm_m2": {"r²SCAN": 1.54, "PBEsol": 1.48, "LAK": 1.56}, "added_resistance_fOhm_m2": {"r²SCAN": 0.33, "PBEsol": 0.3, "LAK": 0.34}, "added_as_percent_of_the_clean": {"r²SCAN": 22, "PBEsol": 21, "LAK": 22}, "agreement": "All 3 methods with a value have it raise the resistance, by 21% to 22%.", "in_r²SCAN": {"guest's_neighbours_within_1.25_times_its_shortest_bonds_A": {"Al": [2.48, 2.61, 2.63, 2.68, 2.68], "Sc": [2.84, 2.84, 2.92, 2.92]}, "widening_over_the_clean_boundary_A": -0.11, "grains'_slide_from_the_start_A": 0.1, "largest_change_in_a_distance_under_3.5_A_from_the_start_A": 0.12, "guest's_Bader_charge_e": "left out, as the program doubted its basins"}, "notes_on_the_results": {"doubts": ["In r²SCAN and PBEsol and LAK this cell or the clean one lacks the second, refined self-consistent run, so their difference is less sure."]}}], "the_boundary": {"about": "In r²SCAN, for the clean boundary in the periodic bicrystal. A bond joins unlike atoms within 3.61 Å. An atom is disturbed if its neighbours lie, as a root mean square, over a tenth of the shortest bond from their places in either grain.", "lattice_constants_A": [4.087, 4.087, 4.087], "energy_J_m2": 0.9, "excess_volume_A3_per_A2": 0.41, "repeat's_area_A2": 37.3, "the_boundary's_plane_is": "a glide plane", "disturbed_atoms_per_nm2": 26.8, "net_bonds_missing_per_nm2": 0.0, "shortest_distances_A": {"bicrystal": {"Al–Al": 2.56, "Al–Sc": 2.85, "Sc–Sc": 4.0}, "bulk": {"Al–Al": 2.89, "Al–Sc": 2.89, "Sc–Sc": 4.09}}}, "structure_at_2.68_guests_per_nm2": {"guest's_place_among_the_atoms_between_counted_from_0": 18, "repeat_in_the_plane_A": [[4.0866, 0.0, 0.0], [0.0, 9.1379, 0.0]], "lower_crystal": {"fills_the_heights_below_A": 3.404, "vectors_A": [[4.0866, 0.0, 0.0], [0.0, 9.1379, 0.0], [0.0, -3.6552, 1.8276]], "atoms_A": [["Sc", 0.0, 1.374, 4.775], ["Al", 2.044, -0.454, 5.688], ["Al", 2.044, 2.288, 6.602], ["Al", 0.0, 0.46, 7.516]]}, "atoms_between_A": [["Al", 0.0, 7.77, 3.861], ["Al", 2.044, 3.201, 3.875], ["Al", 2.044, 5.941, 4.776], ["Sc", 0.0, 1.374, 4.789], ["Al", 0.0, 4.118, 5.7], ["Al", 2.044, 8.683, 5.681], ["Sc", 0.0, 6.856, 6.599], ["Al", 2.044, 2.295, 6.612], ["Al", 0.0, 0.457, 7.549], ["Al", 2.044, 5.033, 7.53], ["Al", 2.044, 7.799, 8.41], ["Sc", 0.0, 3.198, 8.441], ["Al", 0.0, 5.925, 9.336], ["Al", 2.044, 1.375, 9.36], ["Al", 2.044, 4.112, 10.3], ["Sc", 0.0, 8.676, 10.329], ["Al", 2.044, 6.738, 10.885], ["Al", 0.0, 2.326, 11.257], ["Zn", 2.044, 0.719, 11.91], ["Sc", 0.001, 5.247, 12.252], ["Al", 2.044, 3.112, 12.959], ["Al", 2.044, 7.772, 13.245], ["Sc", 0.001, 0.803, 13.998], ["Al", 2.044, 5.288, 14.33], ["Al", 0.001, 7.003, 14.982], ["Al", 2.044, 2.301, 15.393], ["Al", 2.044, 8.784, 15.946], ["Sc", 0.001, 4.22, 16.021], ["Al", 0.001, 1.452, 16.938], ["Al", 2.044, 6.049, 16.95], ["Sc", 0.001, 7.863, 17.821], ["Al", 2.044, 3.326, 17.898], ["Al", 2.044, 0.561, 18.745], ["Al", 0.001, 5.134, 18.762], ["Al", 2.044, 6.972, 19.678], ["Sc", 0.001, 2.386, 19.69], ["Al", 0.001, 8.789, 20.582], ["Al", 2.044, 4.217, 20.613], ["Al", 2.044, 1.474, 21.51], ["Sc", 0.001, 6.05, 21.507], ["Al", 0.001, 3.304, 22.428], ["Al", 2.044, 7.876, 22.412]], "upper_crystal": {"fills_the_heights_above_A": 22.885, "vectors_A": [[-4.0866, 0.0, 0.0], [0.0, -9.1379, 0.0], [0.0, 3.6552, 1.8276]], "atoms_A": [["Sc", 4.087, 7.875, 17.859], ["Al", 2.044, 9.703, 18.773], ["Al", 2.044, 6.961, 19.686], ["Al", 4.087, 8.789, 20.6]]}}, "run_times": ["r²SCAN relaxation between two leads, in our DFT code (74 atoms): 8 s on one H200.", "r²SCAN relaxation of a bicrystal and its third vector, in our DFT code (168 atoms): 146 s on 32 vCPUs (AMD EPYC 9755).", "r²SCAN relaxation of a bicrystal and its third vector, in our DFT code (168 atoms): 9 s on one H200.", "r²SCAN relaxation between two leads, in our DFT code, 2 runs (74 to 222 atoms): 86 to 629 s each on 32 vCPUs (Intel Xeon).", "r²SCAN transmission in our DFT code, 2 runs (106 to 318 atoms): 44 to 363 s each on one H100.", "PBEsol transmission in our DFT code (318 atoms): 330 s on one H100.", "LAK transmission in our DFT code (318 atoms): 581 s on one H100.", "PBEsol transmission in our DFT code, 2 runs (106 atoms): 257 to 1,120 s each on 32 vCPUs (AMD EPYC, AMD EPYC 9755).", "LAK transmission in our DFT code, 2 runs (106 atoms): 768 to 1,902 s each on 32 vCPUs (AMD EPYC, AMD EPYC 9755).", "r²SCAN relaxation of a bicrystal and its third vector, in our DFT code, 2 runs (56 atoms): 24 to 69 s each on 16 vCPUs (AMD EPYC, Intel Xeon).", "r²SCAN transmission in our DFT code (106 atoms): 1,459 s on 32 vCPUs (AMD EPYC 9755)."]}